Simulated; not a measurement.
{"formula": "Al2TeO6", "space_group": "Pnnm", "property": "effective masses", "method": {"name": "r²SCAN without spin–orbit coupling or phonons, as the bare bands' conductivity masses, averaged over each edge's carriers at 300 K", "program": "The DFT code and BoltzTraP2 26.3.1", "known_error": "In our tests against HSE06 with spin–orbit coupling, r²SCAN's mean masses were 8% off for the electrons of 12 semiconductors and 13% off for the holes of nine, which were mostly too light."}, "notes": ["A carrier's mass is the harmonic mean over directions.", "The distance to the next band is the least at one k-point, among the states within 0.1 eV of the edge.", "The remaining notes are on the crystal's structure and ground state.", "The gap in r²SCAN is typically 20 to 30% too narrow, by our tests."], "structure": {"cell": {"a": 4.475, "b": 4.982, "c": 8.182}, "sites": [["Al", "4e", 0, 0, 0.1874], ["Te", "2c", 0, 0.5, 0], ["O", "4g", 0.2008, 0.1674, 0], ["O", "8h", 0.2364, 0.6683, 0.1693]], "relaxed_in": "r²SCAN", "starting_structure": "a calculated one from the Alexandria database"}, "values": {"electron_mass_mₑ": 0.53, "electron_masses_by_direction_mₑ": {"along b": 0.45, "along c": 0.5, "along a": 0.68}, "electron_density_of_states_mass_mₑ": 0.52, "effective_density_of_conduction_states_at_300_K_per_cm3": 9.3e+18, "conduction_bottom_at": "Γ", "distance_to_the_next_conduction_band_eV": 0.8, "hole_mass_mₑ": 1.8, "hole_masses_by_direction_mₑ": {"along c": 1.1, "along a": 2.2, "along b": 3.7}, "hole_density_of_states_mass_mₑ": 2.0, "effective_density_of_valence_states_at_300_K_per_cm3": 7e+19, "valence_top_at": "Γ", "distance_to_the_next_valence_band_eV": 0.35}, "ground_state": {"method": "r²SCAN", "program": "dft", "energy_above_hull_meV_per_atom": 88, "magnetic_order": "none"}, "notes_on_the_results": {"notes": ["The remaining notes are on the crystal's structure and ground state.", "The crystal lies 88 meV per atom above another structure of this formula, one built by analogy with a form of Ga₂TeO₆, in space group P4_2/mnm."]}, "run_times": {"this_property": ["r²SCAN single point with band energies, 2 runs (18 atoms, 48 k-points): 9 s (bands at 25 k-points) and 11 s (bands at 60 k-points) on 4 vCPUs (AMD EPYC).", "r²SCAN single point with band energies, 4 runs (18 atoms, 48 k-points): from 8 s (bands at 155 k-points) to 10 s (bands at 320 k-points) on 16 vCPUs (AMD EPYC), summing to 36 s.", "BoltzTraP2, band interpolation and Boltzmann transport (18 atoms, 3 bands, 364 irreducible k-points): 12 s on 4 vCPUs (AMD EPYC).", "Together these used 12 vCPU-minutes."]}}